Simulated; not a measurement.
{"material": "LaPd₃ on InAlAs₂(001)", "family": "metallic compounds on III–V and II–VI semiconductors", "design": {"semiconductor": "InAlAs2", "face": "(001)", "contact": "LaPd3"}, "name": "LaPd₃ on InAlAs₂(001)", "semiconductor": "InAlAs2", "semiconductor_face": "(001)", "contact": "LaPd3", "contact_structure": "relaxed from COD 1523422", "contact_space_group": "Pm-3m", "spin": "none, so any magnetic order is left out", "terminating_element": null, "segregated_element": null, "method": "Periodic cells of alternating semiconductor and contact, each with two interfaces and its own orientation of the contact, which takes the strain. The learned potential PET-MAD chose each cell's endings and arrangement. Our DFT code then relaxed all but the semiconductor's middle in r²SCAN (PAW, 480 eV). A barrier joins r²SCAN's Fermi level to the bulk's HSE06 band edges through the electrostatic potential in that middle, with spin–orbit coupling in the valence edge. It and the interface energy are means of the cell's two interfaces. The interface energy is against the bulk semiconductor and the strained contact, whose strain energy is the learned potential's, at the chemical potentials given, which are in the middle of any range that is left free, and against the pure element for any added atoms. That with no reservoir has each cell at the potentials that favour it least, of those that the two crystals allow with the difference between the two mixed elements held as given. A relaxation has settled once its forces are under 0.12 eV/Å and the next step promises under 0.03 eV, or once they are under 0.35 eV/Å and two steps have gained under 0.03 eV.", "check_against_measurements": {"summary": "This method failed its comparison with measurements on such contacts. Against 47 published barriers of cleanly laid contacts on III–V crystals, nearly all pure metals and two on an antimony-covered face, it was 0.30 eV off (root mean square), and 0.19 eV too low on average. The difference between two contacts on one crystal was 0.22 eV off, which is worse than the 0.17 eV of predicting none, though the difference between two semiconductors under one metal did beat that. These compounds, the ordered alloys and interface energies are unchecked. So these values are this method's, and aren't known to be a real contact's.", "properties": {}}, "notes": ["arsenic's chemical potential is against its layers as r²SCAN relaxed them, which lie much further apart than in grey arsenic", "every interface is clean and at 0 K; the search lets the outer 3 to 4 Å of each crystal mix, which for a reactive metal can take up most or all of the contact, as that may be only 11 Å thick", "the search is short and can miss the lowest arrangement, and the barriers have no image lowering or band bending", "the k-mesh is shifted to leave out the zone's centre, so states at a band's very edge aren't sampled; a negative barrier means that the Fermi level lies in the band, and its size is rough", "VASP supplied the band edges' small steps from the k-mesh to the true extrema, and the spin–orbit shift", "the two mixed elements' chemical potentials differ as the energies of formation of InAs and AlAs do, or as nearly as the contact allows", "InAlAs₂ is an ordered crystal, which stands for the alloy with equal parts"], "caution": "Some of these results are doubtful; see the notes after them.", "electron_barrier_eV": 0.44, "hole_barrier_eV": 0.92, "hse06_band_gap_eV": 1.36, "interface_energy_J_per_m2": 0.19, "interface_energy_with_no_reservoir_J_per_m2": 0.72, "values_are": "means over the cells", "cells_without_a_result": 0, "barrier_standard_error_eV": 0.1, "barrier_standard_error_is": "from the 0.14 eV by which such a contact's cells usually scatter", "chemical_potentials_against_the_elements_eV": {"In": -0.37, "Al": -0.85, "As": -0.37, "La": -1.66, "Pd": -0.55}, "cells": [{"contact_face": "(100)", "contact_strains_percent": [-1.1, -1.1], "area_angstrom2": 86.3, "formula": "Al20As46In20La17Pd45", "electron_barrier_eV": 0.53, "hole_barrier_eV": 0.83, "interface_energy_J_per_m2": 0.15, "rough_electron_barriers_at_the_semiconductors_upper_and_lower_faces_from_the_field_in_its_middle_eV": [0.48, 0.59], "k_mesh": [4, 4, 1], "largest_force_eV_per_angstrom": 0.086, "relaxation_settled": true, "thickest_mixed_layer_angstrom": 2.5, "contact_atoms": 62, "contact_atoms_over_3.6_angstrom_from_the_semiconductors": 30, "structure_from_the_learned_potential": {"lattice_angstrom": [[4.156, 8.311, 0.0], [-8.311, 4.156, 0.0], [-2.011, 3.475, 38.301]], "species": ["Pd", "Pd", "Pd", "Pd", "Pd", "La", "La", "La", "La", "La", "As", "As", "As", "As", "As", "Pd", "Pd", "Pd", "In", "In", "In", "Pd", "La", "In", "As", "As", "As", "As", "As", "In", "Al", "Al", "Al", "Al", "Al", "As", "As", "As", "As", "As", "In", "In", "In", "In", "In", "As", "As", "As", "As", "As", "Al", "Al", "Al", "Al", "Al", "As", "As", "As", "As", "As", "In", "In", "In", "In", "In", "As", "As", "As", "As", "As", "Al", "Al", "Al", "Al", "Al", "As", "As", "As", "As", "As", "In", "In", "In", "In", "In", "As", "As", "As", "As", "As", "Al", "Al", "Al", "Al", "La", "Pd", "Al", "As", "Pd", "Pd", "Pd", "Pd", "Pd", "As", "As", "As", "As", "As", "La", "La", "La", "La", "La", "Pd", "Pd", "Pd", "Pd", "Pd", "Pd", "Pd", "Pd", "Pd", "Pd", "Pd", "Pd", "Pd", "Pd", "Pd", "La", "La", "La", "La", "La", "Pd", "Pd", "Pd", "Pd", "Pd", "Pd", "Pd", "Pd", "Pd", "Pd", "Pd", "Pd", "Pd", "Pd", "Pd"], "cartesian_positions_angstrom": [[-3.147, 4.313, -15.1], [-2.334, 10.118, -15.028], [-5.617, 7.642, -15.002], [3.489, 9.244, -14.791], [0.19, 6.815, -14.72], [0.541, 9.731, -14.344], [-0.228, 3.88, -14.351], [-6.016, 4.712, -14.275], [-2.758, 7.227, -14.044], [3.114, 6.381, -14.003], [-3.132, 4.246, -12.711], [-2.264, 10.22, -12.612], [-5.737, 7.536, -12.584], [-0.496, 1.375, -12.356], [0.088, 6.406, -12.237], [-4.335, 5.84, -11.227], [-4.038, 8.889, -11.41], [-0.138, 10.927, -11.241], [1.489, 8.635, -11.061], [-6.72, 4.423, -10.847], [-2.033, 7.213, -10.373], [1.877, 5.994, -10.334], [-1.345, 3.938, -10.442], [-6.138, 7.469, -9.77], [-4.539, 10.407, -8.677], [-3.997, 6.19, -8.634], [-3.775, 2.107, -8.736], [0.008, 6.203, -8.685], [-0.016, 2.076, -8.624], [-2.127, 9.976, -9.635], [-4.166, 4.129, -7.266], [-4.135, 8.333, -7.267], [-0.022, 0.008, -7.27], [-0.006, 4.138, -7.181], [0.053, 8.31, -7.335], [-6.247, 4.13, -5.935], [-6.211, 8.306, -5.894], [2.077, 8.319, -5.908], [-2.106, 4.159, -5.882], [-2.03, 8.332, -5.954], [-2.078, 10.389, -4.298], [-6.233, 6.233, -4.298], [2.078, 6.233, -4.298], [-2.078, 2.078, -4.298], [-2.078, 6.233, -4.298], [-4.156, 2.078, -2.695], [-4.156, 6.233, -2.695], [-4.156, 10.389, -2.695], [0.0, 2.078, -2.695], [0.0, 6.233, -2.695], [-4.156, 4.156, -1.348], [-4.156, 8.311, -1.348], [0.0, 0.0, -1.348], [0.0, 4.156, -1.348], [0.0, 8.311, -1.348], [-6.233, 4.156, 0.0], [-6.233, 8.311, 0.0], [2.078, 8.311, 0.0], [-2.078, 4.156, 0.0], [-2.078, 8.311, 0.0], [-2.078, 10.389, 1.603], [-6.233, 6.233, 1.603], [2.078, 6.233, 1.603], [-2.078, 2.078, 1.603], [-2.078, 6.233, 1.603], [-4.156, 2.078, 3.206], [-4.156, 6.233, 3.206], [-4.156, 10.389, 3.206], [0.0, 2.078, 3.206], [0.0, 6.233, 3.206], [-4.156, 4.156, 4.554], [-4.156, 8.311, 4.554], [0.0, 0.0, 4.554], [0.0, 4.156, 4.554], [0.0, 8.311, 4.554], [-6.235, 4.132, 5.94], [-6.245, 8.254, 5.903], [2.091, 8.402, 5.901], [-2.084, 4.186, 5.934], [-2.074, 8.263, 5.89], [2.198, 6.255, 7.351], [-2.038, 10.314, 7.491], [-2.172, 6.246, 7.572], [-2.059, 2.154, 7.571], [-6.275, 6.195, 7.57], [0.08, 6.405, 8.973], [-4.129, 10.216, 9.006], [-4.235, 6.085, 9.256], [0.031, 10.292, 9.232], [-0.005, 2.187, 9.314], [0.492, 4.437, 10.3], [-4.608, 8.303, 10.49], [-0.324, 8.163, 10.652], [-4.621, 3.899, 10.727], [3.107, 8.023, 10.922], [-6.9, 6.685, 11.744], [-1.153, 2.874, 11.832], [-2.466, 8.103, 11.744], [-4.048, 5.951, 11.92], [-3.426, 1.808, 11.879], [2.005, 5.241, 12.03], [-6.602, 3.965, 12.165], [-0.837, 5.376, 12.23], [0.867, 7.233, 12.969], [-1.647, 10.156, 12.957], [-2.859, 4.18, 13.132], [-0.105, 1.137, 13.348], [-5.183, 7.722, 13.365], [-4.707, 10.7, 14.872], [-2.266, 7.313, 14.807], [0.269, 4.054, 14.936], [-5.57, 4.9, 14.975], [-3.053, 1.521, 15.003], [-1.84, 10.231, 15.448], [0.656, 6.961, 15.484], [-2.652, 4.441, 15.584], [-5.15, 7.783, 15.752], [-0.169, 1.15, 15.741], [-7.197, 3.564, 17.351], [-1.44, 2.824, 17.423], [-3.867, 6.081, 17.394], [1.873, 5.348, 17.361], [-0.598, 8.604, 17.326], [-4.354, 3.172, 17.334], [-6.807, 6.533, 17.456], [-0.986, 5.733, 17.319], [-3.433, 9.054, 17.36], [2.288, 8.161, 17.385], [-5.564, 4.834, 19.499], [0.229, 4.057, 19.479], [-2.239, 7.371, 19.479], [-4.733, 10.686, 19.484], [-3.093, 1.544, 19.509], [-1.814, 10.264, 19.488], [-0.178, 1.112, 19.471], [-2.675, 4.446, 19.477], [-5.132, 7.784, 19.485], [0.633, 6.965, 19.5], [-7.206, 3.564, 21.637], [-1.475, 2.818, 21.613], [-3.872, 6.046, 21.581], [1.909, 5.32, 21.543], [-0.595, 8.678, 21.652], [-4.327, 3.18, 21.693], [-6.839, 6.522, 21.518], [-1.031, 5.666, 21.616], [-3.425, 9.085, 21.618], [2.318, 8.203, 21.578]]}, "structure_relaxed_in_r2scan": {"lattice_angstrom": [[4.156, 8.311, 0.0], [-8.311, 4.156, 0.0], [-2.035, 3.471, 38.285]], "species": ["Pd", "Pd", "Pd", "Pd", "Pd", "La", "La", "La", "La", "La", "As", "As", "As", "As", "As", "Pd", "Pd", "Pd", "In", "In", "In", "Pd", "La", "In", "As", "As", "As", "As", "As", "In", "Al", "Al", "Al", "Al", "Al", "As", "As", "As", "As", "As", "In", "In", "In", "In", "In", "As", "As", "As", "As", "As", "Al", "Al", "Al", "Al", "Al", "As", "As", "As", "As", "As", "In", "In", "In", "In", "In", "As", "As", "As", "As", "As", "Al", "Al", "Al", "Al", "Al", "As", "As", "As", "As", "As", "In", "In", "In", "In", "In", "As", "As", "As", "As", "As", "Al", "Al", "Al", "Al", "La", "Pd", "Al", "As", "Pd", "Pd", "Pd", "Pd", "Pd", "As", "As", "As", "As", "As", "La", "La", "La", "La", "La", "Pd", "Pd", "Pd", "Pd", "Pd", "Pd", "Pd", "Pd", "Pd", "Pd", "Pd", "Pd", "Pd", "Pd", "Pd", "La", "La", "La", "La", "La", "Pd", "Pd", "Pd", "Pd", "Pd", "Pd", "Pd", "Pd", "Pd", "Pd", "Pd", "Pd", "Pd", "Pd", "Pd"], "cartesian_positions_angstrom": [[-3.136, 4.321, -15.113], [-2.336, 10.119, -15.037], [-5.56, 7.667, -14.991], [3.52, 9.232, -14.802], [0.22, 6.816, -14.712], [0.556, 9.733, -14.33], [-0.222, 3.868, -14.328], [-5.98, 4.711, -14.314], [-2.723, 7.215, -14.022], [3.148, 6.397, -13.971], [-3.117, 4.23, -12.718], [-2.244, 10.129, -12.622], [-5.745, 7.516, -12.592], [-0.543, 1.326, -12.374], [0.116, 6.347, -12.254], [-4.333, 5.813, -11.21], [-4.115, 8.921, -11.359], [-0.205, 10.919, -11.22], [1.442, 8.622, -11.008], [-6.712, 4.41, -10.924], [-2.059, 7.195, -10.404], [1.858, 6.007, -10.284], [-1.318, 3.946, -10.504], [-6.126, 7.462, -9.766], [-4.516, 10.447, -8.682], [-4.014, 6.221, -8.589], [-3.758, 2.117, -8.704], [-0.05, 6.18, -8.664], [-0.018, 2.092, -8.626], [-2.097, 9.93, -9.578], [-4.167, 4.142, -7.262], [-4.137, 8.361, -7.269], [-0.009, 0.024, -7.274], [-0.01, 4.143, -7.174], [0.049, 8.295, -7.335], [-6.244, 4.136, -5.921], [-6.212, 8.315, -5.886], [2.08, 8.318, -5.904], [-2.106, 4.155, -5.872], [-2.038, 8.334, -5.935], [-2.078, 10.389, -4.298], [-6.233, 6.233, -4.298], [2.078, 6.233, -4.298], [-2.078, 2.078, -4.298], [-2.078, 6.233, -4.298], [-4.156, 2.078, -2.695], [-4.156, 6.233, -2.695], [-4.156, 10.389, -2.695], [0.0, 2.078, -2.695], [0.0, 6.233, -2.695], [-4.156, 4.156, -1.348], [-4.156, 8.311, -1.348], [0.0, 0.0, -1.348], [0.0, 4.156, -1.348], [0.0, 8.311, -1.348], [-6.233, 4.156, 0.0], [-6.233, 8.311, 0.0], [2.078, 8.311, 0.0], [-2.078, 4.156, 0.0], [-2.078, 8.311, 0.0], [-2.078, 10.389, 1.603], [-6.233, 6.233, 1.603], [2.078, 6.233, 1.603], [-2.078, 2.078, 1.603], [-2.078, 6.233, 1.603], [-4.156, 2.078, 3.206], [-4.156, 6.233, 3.206], [-4.156, 10.389, 3.206], [0.0, 2.078, 3.206], [0.0, 6.233, 3.206], [-4.156, 4.156, 4.554], [-4.156, 8.311, 4.554], [0.0, 0.0, 4.554], [0.0, 4.156, 4.554], [0.0, 8.311, 4.554], [-6.233, 4.125, 5.939], [-6.247, 8.245, 5.891], [2.089, 8.412, 5.889], [-2.081, 4.18, 5.923], [-2.074, 8.266, 5.887], [2.164, 6.258, 7.336], [-2.046, 10.308, 7.516], [-2.164, 6.24, 7.569], [-2.076, 2.153, 7.589], [-6.283, 6.189, 7.583], [0.075, 6.431, 8.945], [-4.166, 10.199, 8.979], [-4.226, 6.098, 9.251], [0.029, 10.319, 9.263], [-0.017, 2.232, 9.324], [0.447, 4.479, 10.321], [-4.671, 8.296, 10.48], [-0.301, 8.164, 10.651], [-4.638, 3.98, 10.7], [3.176, 8.015, 10.909], [-6.812, 6.654, 11.683], [-1.111, 2.881, 11.866], [-2.475, 8.154, 11.658], [-3.964, 6.021, 11.922], [-3.438, 1.876, 11.858], [1.968, 5.196, 12.056], [-6.592, 3.96, 12.152], [-0.868, 5.387, 12.314], [0.934, 7.258, 12.923], [-1.675, 10.119, 12.966], [-2.885, 4.159, 13.139], [-0.103, 1.145, 13.365], [-5.182, 7.71, 13.431], [-4.714, 10.708, 14.847], [-2.283, 7.308, 14.819], [0.259, 4.037, 14.936], [-5.582, 4.912, 14.96], [-3.069, 1.516, 14.985], [-1.854, 10.216, 15.436], [0.64, 6.957, 15.424], [-2.668, 4.439, 15.572], [-5.157, 7.782, 15.808], [-0.167, 1.141, 15.761], [-7.189, 3.551, 17.346], [-1.452, 2.834, 17.414], [-3.862, 6.063, 17.403], [1.845, 5.368, 17.353], [-0.603, 8.588, 17.318], [-4.364, 3.169, 17.332], [-6.815, 6.524, 17.475], [-0.995, 5.735, 17.299], [-3.432, 9.05, 17.375], [2.269, 8.154, 17.369], [-5.568, 4.831, 19.495], [0.233, 4.056, 19.472], [-2.242, 7.372, 19.483], [-4.737, 10.689, 19.468], [-3.094, 1.541, 19.49], [-1.818, 10.262, 19.485], [-0.183, 1.114, 19.453], [-2.668, 4.451, 19.486], [-5.136, 7.781, 19.512], [0.63, 6.959, 19.495], [-7.211, 3.563, 21.629], [-1.473, 2.819, 21.584], [-3.873, 6.034, 21.579], [1.904, 5.335, 21.53], [-0.6, 8.671, 21.639], [-4.334, 3.17, 21.674], [-6.849, 6.504, 21.504], [-1.02, 5.67, 21.606], [-3.436, 9.092, 21.609], [2.313, 8.205, 21.543]]}}, {"contact_face": "(100)", "contact_strains_percent": [-1.1, -1.1], "area_angstrom2": 69.1, "formula": "Al16As32In14La16Pd41", "electron_barrier_eV": 0.35, "hole_barrier_eV": 1.01, "interface_energy_J_per_m2": 0.24, "rough_electron_barriers_at_the_semiconductors_upper_and_lower_faces_from_the_field_in_its_middle_eV": [0.54, 0.17], "depth_of_the_deepest_atom_whose_bonding_differs_from_the_bulks_angstrom": 4.4, "k_mesh": [4, 4, 1], "largest_force_eV_per_angstrom": 0.113, "relaxation_settled": true, "thickest_mixed_layer_angstrom": 1.0, "contact_atoms": 57, "contact_atoms_over_3.6_angstrom_from_the_semiconductors": 40, "structure_from_the_learned_potential": {"lattice_angstrom": [[8.311, 0.0, 0.0], [0.0, 8.311, 0.0], [-3.121, 1.332, 38.203]], "species": ["Pd", "Pd", "Pd", "Pd", "Pd", "Pd", "Pd", "Pd", "Pd", "Pd", "Pd", "Pd", "La", "La", "La", "La", "As", "As", "As", "As", "Pd", "In", "In", "Al", "Al", "Al", "Al", "As", "As", "As", "As", "In", "In", "In", "In", "As", "As", "As", "As", "Al", "Al", "Al", "Al", "As", "As", "As", "As", "In", "In", "In", "In", "As", "As", "As", "As", "Al", "Al", "Al", "Al", "As", "As", "As", "As", "In", "In", "In", "In", "As", "As", "As", "As", "Al", "Al", "Al", "Al", "As", "As", "As", "As", "La", "La", "La", "La", "Pd", "Pd", "Pd", "Pd", "Pd", "Pd", "Pd", "Pd", "Pd", "Pd", "Pd", "Pd", "La", "Pd", "La", "Pd", "La", "Pd", "La", "Pd", "Pd", "Pd", "Pd", "Pd", "Pd", "Pd", "Pd", "Pd", "La", "Pd", "La", "Pd", "La", "Pd", "La", "Pd"], "cartesian_positions_angstrom": [[7.205, 6.944, -13.648], [5.241, 4.83, -13.556], [5.214, 0.744, -13.567], [3.172, 6.955, -13.683], [3.199, 2.784, -13.636], [1.004, 0.744, -13.677], [1.017, 4.856, -13.705], [7.209, 2.784, -13.533], [5.252, 6.987, -11.728], [0.996, 6.928, -11.961], [5.174, 2.777, -11.542], [1.078, 2.804, -11.879], [7.304, 0.746, -11.157], [7.334, 4.812, -11.237], [3.076, 0.651, -11.384], [3.158, 4.958, -11.466], [4.839, 6.603, -9.25], [0.992, 7.255, -9.498], [4.401, 2.201, -9.022], [7.684, 2.306, -8.469], [2.651, 5.639, -8.447], [1.738, 3.091, -9.295], [7.221, 6.284, -8.086], [0.381, 0.386, -7.421], [-0.224, 4.095, -6.938], [4.439, 8.433, -7.554], [4.15, 4.085, -7.456], [6.456, -0.052, -6.036], [5.952, 4.134, -5.773], [2.369, 0.046, -6.02], [2.027, 4.191, -5.957], [6.233, 6.233, -4.298], [6.233, 2.078, -4.298], [2.078, 6.233, -4.298], [2.078, 2.078, -4.298], [0.0, 6.233, -2.695], [0.0, 2.078, -2.695], [4.156, 6.233, -2.695], [4.156, 2.078, -2.695], [0.0, 0.0, -1.348], [0.0, 4.156, -1.348], [4.156, 8.311, -1.348], [4.156, 4.156, -1.348], [6.233, 0.0, 0.0], [6.233, 4.156, 0.0], [2.078, 0.0, 0.0], [2.078, 4.156, 0.0], [6.233, 6.233, 1.603], [6.233, 2.078, 1.603], [2.078, 6.233, 1.603], [2.078, 2.078, 1.603], [0.0, 6.233, 3.206], [0.0, 2.078, 3.206], [4.156, 6.233, 3.206], [4.156, 2.078, 3.206], [0.0, 0.0, 4.554], [0.0, 4.156, 4.554], [4.156, 8.311, 4.554], [4.156, 4.156, 4.554], [6.233, -0.008, 5.908], [6.233, 4.151, 5.906], [2.078, -0.007, 5.907], [2.078, 4.15, 5.907], [2.073, 2.072, 7.506], [2.073, 6.227, 7.508], [6.23, 2.072, 7.506], [6.23, 6.226, 7.508], [4.152, 2.064, 9.122], [8.308, 2.064, 9.123], [8.308, 6.22, 9.124], [4.152, 6.22, 9.123], [8.309, 4.141, 10.472], [4.153, 8.297, 10.472], [8.309, 8.297, 10.472], [4.153, 4.141, 10.472], [2.074, -0.002, 11.883], [6.229, 4.154, 11.883], [2.074, 4.154, 11.883], [6.229, -0.002, 11.883], [4.141, 6.208, 13.6], [8.297, 2.052, 13.599], [8.297, 6.208, 13.598], [4.141, 2.052, 13.6], [2.064, 4.12, 14.334], [6.219, 4.12, 14.334], [6.219, 8.276, 14.334], [2.064, 8.276, 14.334], [4.145, 4.122, 16.102], [6.222, 2.043, 16.104], [4.145, 8.278, 16.102], [2.068, 2.043, 16.105], [8.3, 8.278, 16.1], [2.068, 6.199, 16.104], [8.301, 4.122, 16.101], [6.222, 6.199, 16.103], [8.298, 6.202, 18.192], [2.065, 8.278, 18.247], [8.298, 2.043, 18.195], [2.064, 4.122, 18.247], [4.145, 6.2, 18.197], [6.219, 8.278, 18.246], [4.144, 2.044, 18.199], [6.221, 4.122, 18.246], [8.299, 8.28, 20.331], [2.07, 6.202, 20.328], [8.299, 4.125, 20.328], [2.071, 2.045, 20.33], [4.149, 8.281, 20.339], [6.222, 6.202, 20.334], [4.151, 4.123, 20.336], [6.22, 2.045, 20.336], [8.312, 6.195, 22.439], [2.064, 8.275, 22.426], [8.309, 2.054, 22.44], [2.077, 4.123, 22.43], [4.136, 6.197, 22.457], [6.222, 8.283, 22.43], [4.132, 2.048, 22.468], [6.22, 4.122, 22.436]]}, "structure_relaxed_in_r2scan": {"lattice_angstrom": [[8.311, 0.0, 0.0], [0.0, 8.311, 0.0], [-3.111, 1.329, 38.205]], "species": ["Pd", "Pd", "Pd", "Pd", "Pd", "Pd", "Pd", "Pd", "Pd", "Pd", "Pd", "Pd", "La", "La", "La", "La", "As", "As", "As", "As", "Pd", "In", "In", "Al", "Al", "Al", "Al", "As", "As", "As", "As", "In", "In", "In", "In", "As", "As", "As", "As", "Al", "Al", "Al", "Al", "As", "As", "As", "As", "In", "In", "In", "In", "As", "As", "As", "As", "Al", "Al", "Al", "Al", "As", "As", "As", "As", "In", "In", "In", "In", "As", "As", "As", "As", "Al", "Al", "Al", "Al", "As", "As", "As", "As", "La", "La", "La", "La", "Pd", "Pd", "Pd", "Pd", "Pd", "Pd", "Pd", "Pd", "Pd", "Pd", "Pd", "Pd", "La", "Pd", "La", "Pd", "La", "Pd", "La", "Pd", "Pd", "Pd", "Pd", "Pd", "Pd", "Pd", "Pd", "Pd", "La", "Pd", "La", "Pd", "La", "Pd", "La", "Pd"], "cartesian_positions_angstrom": [[7.196, 6.95, -13.636], [5.218, 4.835, -13.555], [5.201, 0.733, -13.564], [3.155, 6.959, -13.694], [3.194, 2.784, -13.665], [0.995, 0.725, -13.685], [1.009, 4.875, -13.692], [7.184, 2.784, -13.534], [5.27, 6.97, -11.704], [0.983, 6.938, -11.942], [5.164, 2.779, -11.517], [1.072, 2.792, -11.91], [7.281, 0.751, -11.22], [7.326, 4.79, -11.283], [3.082, 0.66, -11.453], [3.138, 4.987, -11.52], [4.818, 6.664, -9.269], [1.022, 7.191, -9.498], [4.403, 2.175, -9.01], [7.746, 2.289, -8.486], [2.709, 5.627, -8.455], [1.781, 3.067, -9.356], [7.17, 6.276, -8.14], [0.4, 0.34, -7.45], [-0.2, 4.1, -6.969], [4.429, 8.442, -7.534], [4.142, 4.03, -7.435], [6.459, -0.028, -6.013], [5.975, 4.135, -5.779], [2.358, 0.034, -5.993], [2.034, 4.187, -5.938], [6.233, 6.233, -4.298], [6.233, 2.078, -4.298], [2.078, 6.233, -4.298], [2.078, 2.078, -4.298], [0.0, 6.233, -2.695], [0.0, 2.078, -2.695], [4.156, 6.233, -2.695], [4.156, 2.078, -2.695], [0.0, 0.0, -1.348], [0.0, 4.156, -1.348], [4.156, 8.311, -1.348], [4.156, 4.156, -1.348], [6.233, 0.0, 0.0], [6.233, 4.156, 0.0], [2.078, 0.0, 0.0], [2.078, 4.156, 0.0], [6.233, 6.233, 1.603], [6.233, 2.078, 1.603], [2.078, 6.233, 1.603], [2.078, 2.078, 1.603], [0.0, 6.233, 3.206], [0.0, 2.078, 3.206], [4.156, 6.233, 3.206], [4.156, 2.078, 3.206], [0.0, 0.0, 4.554], [0.0, 4.156, 4.554], [4.156, 8.311, 4.554], [4.156, 4.156, 4.554], [6.233, -0.004, 5.908], [6.233, 4.152, 5.907], [2.078, -0.004, 5.908], [2.077, 4.152, 5.907], [2.076, 2.074, 7.517], [2.076, 6.229, 7.518], [6.232, 2.074, 7.517], [6.232, 6.229, 7.518], [4.154, 2.07, 9.119], [8.31, 2.07, 9.12], [8.31, 6.225, 9.121], [4.154, 6.225, 9.12], [8.312, 4.147, 10.49], [4.156, 8.302, 10.488], [8.311, 8.303, 10.489], [4.156, 4.146, 10.489], [2.078, 0.012, 11.894], [6.233, 4.167, 11.896], [2.078, 4.168, 11.899], [6.232, 0.012, 11.897], [4.15, 6.203, 13.638], [8.305, 2.047, 13.637], [8.304, 6.203, 13.636], [4.149, 2.047, 13.64], [2.07, 4.117, 14.336], [6.225, 4.116, 14.332], [6.225, 8.273, 14.333], [2.071, 8.272, 14.329], [4.152, 4.119, 16.086], [6.225, 2.042, 16.103], [4.149, 8.274, 16.084], [2.074, 2.039, 16.101], [8.305, 8.276, 16.079], [2.074, 6.199, 16.098], [8.302, 4.121, 16.082], [6.224, 6.195, 16.103], [8.304, 6.2, 18.208], [2.072, 8.278, 18.179], [8.302, 2.041, 18.211], [2.071, 4.12, 18.174], [4.15, 6.198, 18.221], [6.227, 8.274, 18.185], [4.152, 2.042, 18.224], [6.226, 4.121, 18.194], [8.307, 8.276, 20.318], [2.072, 6.2, 20.32], [8.308, 4.123, 20.313], [2.073, 2.044, 20.32], [4.149, 8.278, 20.337], [6.229, 6.196, 20.328], [4.143, 4.117, 20.339], [6.222, 2.044, 20.335], [8.318, 6.192, 22.417], [2.068, 8.277, 22.45], [8.312, 2.053, 22.41], [2.081, 4.119, 22.451], [4.138, 6.197, 22.447], [6.226, 8.283, 22.461], [4.138, 2.047, 22.456], [6.226, 4.124, 22.475]]}}], "notes_on_the_results": {"notes": ["in cell 1 the two interfaces together are rich in the semiconductor's anions, as the search could choose among a face's endings and add atoms; a real contact with fewer to draw on could have another barrier", "in 1 of its 2 cells the two crystals have mixed, so the interface isn't abrupt: the barrier there is that of the mixed layer found, and not of the contact's own crystal and face, and the interface energy includes the heat of that reaction, as far as this thin cell and short search let it go", "the search could add or remove atoms at the chemical potentials given, as if from a reservoir, and the interface energy includes what that gained; had the two crystals been their only source, with pure elements left over or the alloy's proportions shifted, the same cells would give 0.72 J/m², or less if those elements reacted in turn", "along (001) this ordered alloy is a stack of pure planes, and the search tried only three of each face's four endings, so which parent compound's layer meets the contact, and a surplus of up to a plane, may come from that limit or from only a slight preference"]}, "run_times": ["structure search with the learned potential PET-MAD, 3 runs (118 to 148 atoms): 550 to 1,247 s each on 16 vCPUs (AMD EPYC, Intel Xeon).", "r²SCAN relaxation in our DFT code, 2 runs (119 to 148 atoms): 104 to 195 s each on 16 vCPUs (AMD EPYC, Intel Xeon).", "r²SCAN single point in our DFT code (148 atoms): 359 s on 60 vCPUs (AMD EPYC).", "r²SCAN single point in our DFT code (119 atoms): 195 s on 16 vCPUs (Intel Xeon)."]}